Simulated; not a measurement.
{"formula": "ScAsO4", "space_group": "I4_1/amd", "property": "Seebeck coefficient against doping and temperature", "of": {"carriers": "electrons"}, "method": {"name": "Boltzmann equation at a constant relaxation time, on r²SCAN's bands with spin–orbit coupling", "program": "The DFT code and BoltzTraP2 26.3.1"}, "notes": ["BoltzTraP2 interpolated the bands from 124 k-points that symmetry leaves distinct, and misses further points near the edges by about 1 meV.", "Each mass is that of one parabolic band with as many electrons and the same conductivity or Seebeck coefficient.", "The values without an axis are for grains of all orientations side by side.", "While one sign of carrier conducts, the coefficient depends on how the relaxation time changes with energy, and not on its length. The second set of values has scattering in proportion to the density of states, which in doped crystals missed measurements by more, nearly always falling short, and sometimes had the wrong sign.", "Doping only moves the Fermi level in the static crystal's bands, which is crude at 10²¹ per cm³. Phonon drag and polarons are left out, and whether the crystal can be so doped or so heated isn't calculated.", "The remaining notes are on the crystal's structure and ground state.", "The gap in r²SCAN is typically 20 to 30% too narrow, by our tests."], "caution": "Some of these results are doubtful; see the notes after them.", "structure": {"origin_choice": 2, "cell": {"a": 6.725, "c": 6.119}, "sites": [["Sc", "4a", 0, 0.75, 0.125], ["As", "4b", 0, 0.25, 0.375], ["O", "16h", 0, 0.0631, 0.1918]], "relaxed_in": "r²SCAN", "starting_structure": "a calculated one from the Materials Project"}, "values": {"net_doping_per_cm3": [1e+18, 1e+19, 1e+20, 1e+21], "seebeck_coefficient_microvolt_per_K": {"300 K": [-423, -231, -84, -43], "600 K": [-533, -338, -171, -80], "900 K": [-616, -420, -240, -112]}, "seebeck_coefficient_with_scattering_by_density_of_states_microvolt_per_K": {"300 K": [-369, -182, -41, -14], "600 K": [-457, -262, -86, -20], "900 K": [-516, -319, -135, -27]}, "seebeck_coefficient_by_axis_microvolt_per_K": {"a": {"300 K": [-423, -231, -84, -43], "600 K": [-533, -338, -172, -83], "900 K": [-619, -423, -243, -117]}, "c": {"300 K": [-423, -232, -84, -41], "600 K": [-531, -336, -168, -75], "900 K": [-611, -415, -234, -102]}}, "conductivity_over_relaxation_time_1e18_per_ohm_m_s": {"300 K": [0.047, 0.46, 4.2, 33], "600 K": [0.043, 0.43, 4.0, 31], "900 K": [0.038, 0.38, 3.6, 29]}, "conductivity_over_relaxation_time_by_axis_1e18_per_ohm_m_s": {"a": {"300 K": [0.045, 0.45, 4.1, 32], "600 K": [0.042, 0.41, 3.9, 31], "900 K": [0.037, 0.37, 3.6, 29]}, "c": {"300 K": [0.05, 0.49, 4.5, 33], "600 K": [0.046, 0.45, 4.2, 32], "900 K": [0.04, 0.4, 3.8, 28]}}, "fermi_level_above_the_conduction_band_bottom_eV": {"300 K": [-0.06, 0.0, 0.12, 0.37], "600 K": [-0.18, -0.06, 0.09, 0.35], "900 K": [-0.34, -0.16, 0.04, 0.32]}, "conductivity_mass_in_electron_masses": {"300 K": [0.6, 0.61, 0.66, 0.86], "600 K": [0.66, 0.66, 0.7, 0.9], "900 K": [0.73, 0.74, 0.77, 0.98]}, "seebeck_mass_in_electron_masses": {"300 K": [0.58, 0.58, 0.64, 1.4], "600 K": [0.68, 0.69, 0.8, 1.4], "900 K": [0.86, 0.87, 0.97, 1.4]}, "highest_power_factor_over_relaxation_time_1e10_W_per_m_K2_s": {"300 K": 6.2, "600 K": 20, "900 K": 36}, "doping_at_that_power_factor_per_cm3": {"300 K": 7e+20, "600 K": 8e+20, "900 K": 9e+20}, "seebeck_coefficient_at_that_power_factor_microvolt_per_K": {"300 K": -52, "600 K": -89, "900 K": -118}, "with_a_coefficient_of_at_least_100_microvolt_per_K": {"highest_power_factor_over_relaxation_time_1e10_W_per_m_K2_s": {"300 K": 3.1, "600 K": 20}, "doping_at_that_power_factor_per_cm3": {"300 K": 4e+19, "600 K": 6e+20}, "seebeck_coefficient_at_that_power_factor_microvolt_per_K": {"300 K": -127, "600 K": -100}}, "gap_of_these_bands_eV": 4.7}, "ground_state": {"method": "r²SCAN", "program": "dft", "energy_above_hull_meV_per_atom": 0, "magnetic_order": "none"}, "notes_on_the_results": {"notes": ["The bands have a gap of 4.70 eV, against a gap of 4.70 eV without spin–orbit coupling.", "Within 0.3 eV of their bottom, the conduction bands have minima at Γ (one valley) and at a point near k = (0, 0, 0.69) (2 valleys, 0.20 eV higher). Here k is in the reciprocal axes of the conventional cell. Valleys with a barrier of under 15 meV between them count as one.", "The highest power factor is sought among the dopings of 10¹⁷ to 10²¹ per cm³ that give the coefficient the carriers' own sign, and leave the Fermi level within 0.5 eV of the gap. At 300 and 600 K its coefficient is under 100 μV/K in size, so the carriers' own conduction of heat would leave a poor thermoelectric."], "on_the_method": {"known_error": "In our only tests with gaps over 1 eV in r²SCAN, on three oxides and TiCoSb, whose gaps reach 2.2 eV, it fell short of all 14 measured coefficients, typically by a third."}}, "run_times": {"this_property": ["r²SCAN+SOC single point with band energies, 2 runs (12 atoms, 4×4×4 k-mesh): 8 s (bands at 16 k-points) and 15 s (bands at 36 k-points) on 4 vCPUs (AMD EPYC 9R45).", "r²SCAN+SOC single point with band energies (12 atoms, 4×4×4 k-mesh, bands at 100 k-points): 3 s on one H100 GPU.", "BoltzTraP2, band interpolation and Boltzmann transport (12 atoms, 14 bands, 124 irreducible k-points): 9 s on 4 vCPUs (Intel Xeon).", "BoltzTraP2, band interpolation and search for valleys (12 atoms, 14 bands, 124 irreducible k-points): 3 s on 4 vCPUs (Intel Xeon).", "Together these used 2.3 vCPU-minutes and 3 s of an H100."]}}